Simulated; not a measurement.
{"formula": "Ba2Ga2Al3", "space_group": "C2/m", "property": "Bader charges", "method": {"name": "r²SCAN, with Bader's analysis of the density", "program": "our DFT code", "known_error": "In our tests on over 100 crystals, our DFT code's and VASP's mean charges of an element differed by 0.01 e in the median, and by about 0.3 e at most, in perchlorates, where our DFT code's match a calculation with all the electrons."}, "notes": ["A Bader charge is not an oxidation state: in a salt it's usually smaller, and in an alloy it also counts how the atoms share the space.", "Our own script averages the atoms' charges, and gives any maximum of the density on a bond between two like atoms of a non-metal or metalloid to those atoms.", "Electrons between the atoms, as in an electride, count as an atom's unless the density has a maximum there."], "structure": {"cell": {"a": 12.929, "b": 4.285, "c": 7.19, "beta": 101.04}, "sites": [["Ba", "4i", 0.3245, 0, 0.2653], ["Ga", "4i", 0.3963, 0, 0.8107], ["Al", "2a", 0, 0, 0], ["Al", "4i", 0.0569, 0, 0.3686]], "relaxed_in": "r²SCAN", "starting_structure": "a calculated one from the Alexandria database"}, "values": {"mean_charges_e": {"Ba": 1.18, "Ga": -1.29, "Al": 0.07}, "mean_basin_volumes_Å3": {"Ba": 30.4, "Ga": 32.8, "Al": 23.0}}, "ground_state": {"method": "r²SCAN", "program": "our DFT code", "energy_above_hull_meV_per_atom": 77, "magnetic_order": "none"}, "run_times": {"this_property": ["Our DFT code, r²SCAN single point with Bader charges (7 atoms, 560 k-points): 11 s on 16 vCPUs (AMD EPYC)."]}}